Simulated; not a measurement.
{"formula": "CsAgYCl5", "space_group": "C2/c", "property": "effective masses", "method": {"name": "r²SCAN+rVV10 without spin–orbit coupling or phonons, as the bare bands' conductivity masses, averaged over each edge's carriers at 300 K", "program": "The DFT code and BoltzTraP2 26.3.1", "known_error": "In our tests against HSE06 with spin–orbit coupling, r²SCAN's mean masses were 8% off for the electrons of 12 semiconductors and 13% off for the holes of nine, which were mostly too light."}, "notes": ["A carrier's mass is the harmonic mean over directions.", "The distance to the next band is the least at one k-point, among the states within 0.1 eV of the edge.", "A density-of-states mass gives the effective density of states at 300 K, and can lie under the conductivity mass where a band isn't parabolic.", "The remaining notes are on the crystal's structure and ground state.", "r²SCAN+rVV10 puts Cu's and Ag's filled d levels too high, so such a compound's gap is typically 1 to 2 eV too narrow, and can close."], "values": {"electron_mass_mₑ": 0.68, "electron_masses_by_direction_mₑ": {"at 10° from [101]": 0.49, "along b": 0.71, "at 19° from [10−1]": 1.1}, "electron_density_of_states_mass_mₑ": 0.68, "effective_density_of_conduction_states_at_300_K_per_cm3": 1.4e+19, "conduction_bottom_at": "Γ", "distance_to_the_next_conduction_band_eV": 0.52, "hole_mass_mₑ": 2.6, "hole_masses_by_direction_mₑ": {"at 4° from the normal to the bc plane": 1.8, "along b": 2.8, "at 4° from c": 4.1}, "hole_density_of_states_mass_mₑ": 2.3, "effective_density_of_valence_states_at_300_K_per_cm3": 8.6e+19, "valence_top_at": "Γ", "distance_to_the_next_valence_band_eV": 0.1}, "structure": {"cell": {"a": 8.493, "b": 12.288, "c": 9.933, "beta": 106.16}, "sites": [["Cs", "4e", 0, 0.3496, 0.25], ["Ag", "4e", 0, 0.6723, 0.25], ["Y", "4a", 0, 0, 0], ["Cl", "4e", 0, 0.0713, 0.25], ["Cl", "8f", 0.0989, 0.1961, 0.587], ["Cl", "8f", 0.1931, 0.4348, 0.9557]], "relaxed_in": "r²SCAN+rVV10", "starting_structure": "a calculated one from the Alexandria database"}, "ground_state": {"method": "r²SCAN+rVV10", "program": "dft", "energy_above_hull_meV_per_atom": 59, "magnetic_order": "none"}, "run_times": {"this_property": ["r²SCAN+rVV10 single point with band energies, 5 runs (16 atoms, 18 k-points): from 5 s (bands at 39 k-points) to 26 s (bands at 320 k-points) on 16 vCPUs, summing to 80 s.", "BoltzTraP2, band interpolation and Boltzmann transport (16 atoms, 5 bands, 376 irreducible k-points): 3 s on 4 vCPUs (AMD EPYC).", "Together these used 22 vCPU-minutes."]}}